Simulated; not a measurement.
{"formula": "InAl3Te4", "space_group": "P6_3mc", "property": "electronic permittivity and Born charges", "method": {"name": "HSE06 perturbation theory, with the ions held, on the structure from r²SCAN+rVV10", "program": "dft", "known_error": "In our tests of HSE06 on 19 crystals without moments, the electronic permittivity was typically 2% from the measured one, and at worst 35% too low."}, "notes": ["The indices and the reflectance, at normal incidence, hold well below the gap and above the vibrations, and the polarisability is by Clausius and Mossotti's relation. A single permittivity is a mean over directions, and the single index and the reflectance follow from the mean electronic permittivity. The principal indices are listed lowest first, and the birefringence is their spread.", "Tensors have x along a and y in the plane of a and b, and a Born tensor is that of the atom at its site's listed position, with a row for each direction of the field. An element's sites are numbered in the structure's order.", "The structure's stability wasn't tested in HSE06.", "The values leave out spin–orbit coupling.", "The remaining notes are on the crystal's structure and ground state.", "Without spin–orbit coupling, a narrow gap in r²SCAN+rVV10 of a compound of Sb, Te, Hg or Tl can be too wide as well as too narrow."], "caution": "Some of these results are doubtful; see the notes after them.", "values": {"electronic_permittivity": 7.26, "refractive_index": 2.69, "principal_refractive_indices": [2.476, 2.798, 2.798], "birefringence": 0.322, "reflectance_below_the_gap": 0.21, "electronic_polarisability_Å3_per_formula_unit": 41.7, "electronic_permittivity_tensor": [[7.83, 0, 0], [0, 7.83, 0], [0, 0, 6.13]], "born_charges_e": [{"site": "In", "mean": 1.72, "tensor": [[2.2, 0, 0], [0, 2.2, 0], [0, 0, 0.74]]}, {"site": "Al1", "mean": 1.69, "tensor": [[2.04, 0, 0], [0, 2.04, 0], [0, 0, 0.98]]}, {"site": "Al2", "mean": 1.65, "tensor": [[2.05, 0, 0], [0, 2.05, 0], [0, 0, 0.86]]}, {"site": "Al3", "mean": 1.66, "tensor": [[2.06, 0, 0], [0, 2.06, 0], [0, 0, 0.87]]}, {"site": "Te1", "mean": -1.7, "tensor": [[-2.07, 0, 0], [0, -2.07, 0], [0, 0, -0.96]]}, {"site": "Te2", "mean": -1.62, "tensor": [[-2.04, 0, 0], [0, -2.04, 0], [0, 0, -0.77]]}, {"site": "Te3", "mean": -1.64, "tensor": [[-2.05, 0, 0], [0, -2.05, 0], [0, 0, -0.81]]}, {"site": "Te4", "mean": -1.77, "tensor": [[-2.2, 0, 0], [0, -2.2, 0], [0, 0, -0.91]]}]}, "structure": {"cell": {"a": 4.131, "c": 34.981}, "sites": [["In", "2a", 0, 0, 0], ["Al", "2a", 0, 0, 0.0758], ["Al", "2b", "1/3", "2/3", 0.2494], ["Al", "2b", "1/3", "2/3", 0.3227], ["Te", "2a", 0, 0, 0.2138], ["Te", "2a", 0, 0, 0.3581], ["Te", "2b", "1/3", "2/3", 0.1113], ["Te", "2b", "1/3", "2/3", 0.9576]], "relaxed_in": "r²SCAN+rVV10", "starting_structure": "a calculated one, made by putting other elements into a structure from the Materials Project or the Crystallography Open Database and relaxing it with the learned potential PET-OMat"}, "ground_state": {"method": "r²SCAN+rVV10", "program": "dft", "energy_above_hull_meV_per_atom": 15, "magnetic_order": "none"}, "notes_on_the_results": {"notes": ["Those differ slightly, which adds to the error of any difference between the runs, and can by itself fail a check.", "The field's k-mesh was a little too coarse. So HSE06's response is corrected by two thirds of the change that r²SCAN shows from that mesh to a converged one, since HSE06's electronic permittivity changed by about that share in our tests. Uncorrected, the mean electronic permittivity is 7.20.", "Where the gap without exact exchange is narrow or closed, as it is here, HSE06's electronic permittivity can be far off."]}, "run_times": {"this_property": ["HSE06 single point (16 atoms, 25 k-points): 44 s on 16 vCPUs (Intel Xeon).", "HSE06 DFPT permittivity and Born charges with their ground state, 2 runs (16 atoms): 11 min (25 k-points) and 22 min (49 k-points) on 32 vCPUs (Intel Xeon).", "r²SCAN DFPT permittivity and Born charges with their ground state, 2 runs (16 atoms): 65 s (25 k-points) and 1.7 min (49 k-points) on 16 vCPUs (AMD EPYC).", "r²SCAN DFPT permittivity and Born charges with their ground state (16 atoms, 49 k-points, 162-point k-mesh for the density and further k-points of its own for the field's response): 1.7 min on 16 vCPUs (Intel Xeon).", "Together these used 19 vCPU-hours."]}}